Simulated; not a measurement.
{"formula": "AuInSe2", "space_group": "I-42m", "property": "spin–orbit splittings at the band edges", "method": {"name": "r²SCAN with spin–orbit coupling", "program": "dft", "known_error": "In our tests on 11 semiconductors with no atom heavier than tellurium, r²SCAN's split-off energies were typically 5% under the measured ones (in Carrier and Wei, arXiv:cond-mat/0403409), while its gaps are usually too narrow, and its spin splittings have had only one test against measurement (Sakano et al., arXiv:1205.3005)."}, "notes": ["The bands, and so the gap, were made self-consistent with spin–orbit coupling, with no atom moved.", "Coordinates of k are in the reciprocal axes of the conventional cell.", "The remaining notes are on the crystal's structure and ground state.", "The gap in r²SCAN+rVV10 is typically 20 to 30% too narrow, by our tests.", "With spin–orbit coupling a gap in r²SCAN+rVV10 is usually too narrow, so it needn't be nearer the real one than the gap without."], "structure": {"cell": {"a": 5.805, "c": 13.158}, "sites": [["Au", "4e", 0, 0, 0.1083], ["In", "4d", 0, 0.5, 0.25], ["Se", "8i", 0.2061, 0.2061, 0.3745]], "relaxed_in": "r²SCAN+rVV10", "starting_structure": "a calculated one from the Open Quantum Materials Database"}, "values": {"r²SCAN_gap_without_the_coupling_eV": 1.82, "r²SCAN_gap_with_the_coupling_eV": 1.71, "valence_top_at": "near k = (0.3, 0, 0.99)", "conduction_bottom_at": "Γ", "valence_spin_splitting_meV": 140, "conduction_spin_splitting_meV": 0, "conduction_spin_splitting_coefficient_α_eV_Å": 0.1}, "ground_state": {"method": "r²SCAN+rVV10", "program": "dft", "energy_above_hull_meV_per_atom": 16, "magnetic_order": "none"}, "notes_on_the_results": {"notes": ["Without the coupling, neither edge is a threefold level that lies clear of the other bands, so no split-off energy is given.", "Spins at the valence edge: the band's two branches lie 143 meV apart. The edge is a valley away from the k-points at which time reversal makes them meet, so it has no linear coefficient. Of such points the band comes nearest to the edge at the zone-boundary point k = (0, 0, 1), 87 meV lower, near which its branches part by 2αk, with α of 0.31 eV Å across [0 0 1] and next to nothing along it.", "Spins at the conduction edge: the band's two branches lie within 1 meV of each other. Near Γ they part by 2αk, with a linear coefficient α of 0.10 eV Å across [0 0 1] and next to nothing along it. The spins turn the opposite way to k as k goes round the point, in Dresselhaus's pattern. Their component along any one axis makes up at most 50% of their squared length, with each direction of k weighted by its splitting squared. Rashba's pattern makes up 0% of the spins' squared length, with the same weights."]}, "run_times": {"this_property": ["r²SCAN single point, 2 runs (8 atoms): 8 s (75 k-points) and 14 s (200 k-points) on 4 vCPUs (AMD EPYC).", "r²SCAN single point with band energies, 3 runs (8 atoms, 75 k-points): from 10 s (bands at 11 k-points) to 52 s (bands at 50 k-points) on 4 vCPUs (AMD EPYC), summing to 93 s.", "r²SCAN+SOC single point with band energies (8 atoms, 75 k-points, with a search for the band edges over many further k-points): 36 s on 16 vCPUs (AMD EPYC).", "Together these used 17 vCPU-minutes."]}}